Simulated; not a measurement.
{"formula": "ZrAu6Ga", "space_group": "C2/m", "property": "electric field gradients and quadrupole couplings", "method": {"name": "r²SCAN", "program": "dft", "known_error": "These runs use's own PAW data, which differ from the ground state's."}, "notes": ["The gradients are for atoms at rest. Vzz is the tensor's principal value of largest size. A coupling is the size of eQVzz/h, for the isotope's tabulated quadrupole moment Q (Stone, IAEA, INDC(NDS)-0833, 2021). A site's number counts its element's sites in the structure's order.", "Spin–orbit coupling is left out, which can move the gradients at and beside Au. In our tests it moved some heavy elements' by next to nothing, and Bi's in Bi₂Se₃ by over half."], "caution": "Some of these results are doubtful; see the notes after them.", "structure": {"cell": {"a": 9.18, "b": 4.269, "c": 7.925, "beta": 114.11}, "sites": [["Zr", "2a", 0, 0, 0], ["Au", "4i", 0.2307, 0, 0.3727], ["Au", "4i", 0.2575, 0, 0.8741], ["Au", "4i", 0.4915, 0, 0.2597], ["Ga", "2c", 0, 0, 0.5]], "relaxed_in": "r²SCAN", "starting_structure": "a calculated one from the Alexandria database"}, "values": {"sites": {"Zr": {"Vzz_1e21_V_per_m2": -2.85, "asymmetry": 0.91, "isotope": "91Zr", "quadrupole_coupling_size_MHz": 12.1, "highest_NQR_line_MHz": 3.25}, "Au1": {"Vzz_1e21_V_per_m2": 10.5, "asymmetry": 0.47, "Vzz_axis": "towards a neighbouring Zr", "isotope": "197Au", "quadrupole_coupling_size_MHz": 139, "highest_NQR_line_MHz": 72.3}, "Au2": {"Vzz_1e21_V_per_m2": -0.75, "asymmetry": 0.07, "Vzz_axis": "at 14° to its shortest bond (to Au)", "isotope": "197Au", "quadrupole_coupling_size_MHz": 9.86, "highest_NQR_line_MHz": 4.93}, "Au3": {"Vzz_1e21_V_per_m2": -5.97, "asymmetry": 0.03, "Vzz_axis": "towards a neighbouring Au", "isotope": "197Au", "quadrupole_coupling_size_MHz": 79.0, "highest_NQR_line_MHz": 39.5}, "Ga": {"Vzz_1e21_V_per_m2": 5.62, "asymmetry": 0.66, "isotope": "69Ga", "quadrupole_coupling_size_MHz": 23.2, "highest_NQR_line_MHz": 12.4}}}, "ground_state": {"method": "r²SCAN", "program": "dft", "energy_above_hull_meV_per_atom": 64, "magnetic_order": "none"}, "notes_on_the_results": {"notes": ["At Au2, a coarser mesh of k-points changes the gradient by 16%.", "By Löwdin's projections in the DFT code, Au1's d orbitals hold 9.68 electrons, and dxy + dx²−y² − (dxz + dyz)/2 − dz² is +0.04, with z along the axis of Vzz; Au2's d orbitals hold 9.64 electrons, and dxy + dx²−y² − (dxz + dyz)/2 − dz² is +0.01, with z along the axis of Vzz; Au3's d orbitals hold 9.66 electrons, and dxy + dx²−y² − (dxz + dyz)/2 − dz² is −0.02, with z along the axis of Vzz. These counts move charge from anions to cations, so they compare only between sites with like neighbours, and to about 0.03 electron. A positive imbalance makes Vzz more positive, but uneven p orbitals, which aren't counted, often outweigh it.", "The gradient at Au1, Au2 and Au3 is less sure than the known error says. Those of linear gold(I) were 11 to 38% too small, and those of square-planar gold(III) up to 1.9 mm/s off, most of all where the measured one is near zero.", "At Zr and Ga, a coarser mesh of k-points may change the gradient by up to a quarter, or by 0.04 × 10²¹ V/m² where it is small.", "Where the asymmetry is near 1, Vzz's sign and axis say little."]}, "run_times": {"this_property": ["r²SCAN single point with electric field gradients (8 atoms, 2,880 k-points): 84 s on 16 vCPUs (Intel Xeon).", "r²SCAN single point with electric field gradients on a coarser k-mesh as a check (8 atoms, 1,536 k-points): 1.7 min on 4 vCPUs (Intel Xeon).", "r²SCAN single point (8 atoms, 720 k-points): 21 s on 16 vCPUs (AMD EPYC).", "Together these used 35 vCPU-minutes."]}}